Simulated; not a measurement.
{"material": "amorphous SiO₂/largely crystalline HfO₂ with an oxide layer of 75% Zr and 25% B", "family": "dipole layers between amorphous silica and largely crystalline hafnia", "design": {"dopant": "B", "codopant": "Zr", "share": 75}, "added_cations_1e14_per_cm2": {"B": 1.81, "Zr": 5.44}, "method": "Learned potentials made this structure. NEP89 quenched the two films, and PET-MAD relaxed them, and then, with every mass set to 25 u, melted the middle of the stack at 5000 K, held it at 3200 K for 4.5 ps, cooled it to 1400 K in 9 ps and then to 100 K, and relaxed it. r²SCAN at 500 eV (PAW, Γ point, dipole correction) then relaxed it for up to 12 steps, towards 0.12 eV/Å. Atoms tagged 0 stayed where the potentials put them, and those tagged 2 moved as one body. The undoped stacks' and crystalline oxides' values were calculated beforehand in the DFT code, with the same PAW files. A threshold shift is the vacuum step of a blank, which is the same stack with a layer of HfO₂, less this stack's.", "check_against_measurements": "This method missed its check: for six elements, differences between mean shifts were 0.32 V off, where 0.25 was allowed and predicting no change gives 0.44. That supports a large change's direction, and not its size. The other quantities are unchecked. No measured shift was compared for B. No measured shift was compared for Zr.", "limits": "There is no silicon channel, gate metal or fixed charge, and the layer was put at the interface by hand. The potentials have no explicit long-range electrostatics. PET-MAD's energies favour large dipoles more than r²SCAN's do, so it probably exaggerates differences between layers. The slab's free faces can set its gap. The melt's height is fixed by an assumed volume for each oxide, which the added thickness mostly repeats.", "note": "This is one small glass. Its step scatters from glass to glass by 0.6 to 1.2 V, depending on the layer, so only the mean of many is a prediction. A state's shares are as the DFT code divides it among the atoms, and another division would give other shares.", "zero_of_the_shifts": "The blank only adds HfO₂ to HfO₂, which should shift nothing, yet its vacuum step lies 0.26 ± 0.05 V from that of the stack with no layer, for an unknown cause. So the zero of these shifts is unsure by about that much, and those from the blank were mostly more negative than the measured ones. This layer's mean shift is negative from the blank and positive from the stack with no layer, so the calculation doesn't show which way it moves a threshold.", "threshold_shift_of_all_cells_V": {"mean": -0.106, "standard_error": 0.074, "cells": 128, "mean_from_the_stack_with_no_layer": 0.158}, "r2SCAN": {"vacuum_step_hafnia_less_silica_eV": -2.117, "slab_gap_eV": 3.929, "highest_filled_state_shares": {"O": 0.96, "Si": 0.02, "Hf": 0.0, "B": 0.0, "Zr": 0.01}, "lowest_empty_state_shares": {"O": 0.36, "Si": 0.0, "Hf": 0.12, "B": 0.01, "Zr": 0.52}, "threshold_shift_V": 0.415, "largest_force_left_eV_per_angstrom": 0.111, "dopants": {"B": {"effective_coordination_number": 2.99, "oxygen_bond_angstrom": 1.376, "share_of_its_oxygens_on_Si": 0.33, "share_of_its_oxygens_on_Hf": 0.33}, "Zr": {"effective_coordination_number": 5.26, "oxygen_bond_angstrom": 2.078, "share_of_its_oxygens_on_Si": 0.23, "share_of_its_oxygens_on_Hf": 0.65}}, "Si_O_Si_bridges": 42, "oxygens_on_one_Si": 12, "O_O_bonds": 0}, "structure_from_the_learned_potentials": {"cell_angstrom": [10.5, 10.5, 29.0], "elements": "O O O O O Si Si Si Si O Si Si O O O O O O O O Si Si O O Si Si O O O O Si O O Si Si O O Si O O Si Si Si Si O Si O O O O O O Si Si O O O Si O O O O O Si O O O O O Si O O Hf O Hf Hf Hf Hf O O O O O O O O O O O Hf O O O O O O O O O O O O O O Hf Hf Hf O O O O O Hf Hf Hf O O O O O Hf Hf Hf Hf Hf Hf O Hf O Hf Hf O O O O O Hf Hf O O Hf O O O B Zr O O O Zr O O O O Zr O Zr Zr O O O O O B O Zr O", "tags": "01101001111001001110010101100011110000111111101110000111000000000011100122111121112121122122212112121221121221212121121212212222112211112122211211111111111111111111111", "positions_angstrom": [[1.5, 6.109, 8.608], [0.939, 3.897, 13.72], [1.749, 7.795, 11.694], [9.453, 1.032, 5.281], [9.848, 7.962, 12.785], [4.208, 8.184, 6.286], [9.647, 2.476, 6.076], [1.254, 4.403, 15.213], [0.243, 7.193, 11.666], [3.645, 9.374, 10.505], [8.158, 4.364, 9.442], [3.072, 6.487, 8.474], [7.533, 4.379, 7.977], [0.186, 5.564, 11.887], [8.498, 3.562, 5.662], [2.8, 2.696, 7.6], [2.548, 1.935, 9.908], [2.22, 3.974, 11.461], [5.523, 5.948, 12.132], [9.347, 2.106, 7.639], [7.524, 4.675, 6.391], [0.748, 4.054, 12.125], [7.769, 8.031, 7.72], [4.722, 3.612, 10.92], [6.704, 9.218, 7.75], [10.453, 6.479, 8.871], [1.206, 8.324, 14.897], [3.265, 4.152, 5.516], [8.193, 6.123, 6.006], [9.105, 8.671, 5.48], [3.284, 2.819, 11.075], [3.75, 6.958, 19.657], [9.493, 0.694, 9.745], [5.97, 4.533, 11.518], [9.963, 10.041, 5.792], [0.976, 9.902, 5.273], [5.645, 8.907, 6.564], [2.952, 1.328, 8.465], [5.718, 0.436, 11.135], [3.405, 1.638, 12.177], [5.652, 7.359, 12.9], [3.282, 7.93, 11.191], [9.196, 1.834, 10.897], [3.533, 1.43, 13.746], [10.357, 2.798, 11.56], [2.338, 2.895, 6.043], [9.925, 0.118, 15.452], [3.556, 6.802, 10.022], [2.5, 10.109, 16.539], [3.351, 7.867, 7.639], [0.69, 3.065, 5.911], [9.98, 10.101, 7.414], [4.397, 5.188, 6.154], [4.928, 10.206, 9.917], [5.914, 9.156, 9.165], [7.037, 5.022, 10.396], [5.934, 4.643, 5.951], [2.359, 10.478, 5.888], [3.961, 5.355, 7.722], [3.424, 9.337, 5.466], [2.252, 0.192, 7.52], [2.692, 1.472, 5.293], [4.458, 0.77, 8.728], [8.807, 7.499, 6.613], [10.143, 7.243, 7.476], [4.354, 6.725, 5.539], [10.224, 7.455, 10.144], [9.575, 5.148, 9.223], [8.278, 2.89, 10.083], [9.003, 0.622, 8.196], [7.481, 0.161, 7.766], [4.103, 7.859, 12.616], [3.918, 4.992, 23.298], [5.068, 3.24, 23.723], [7.981, 8.653, 19.489], [5.865, 3.266, 18.016], [10.41, 6.431, 17.406], [9.79, 8.689, 14.618], [10.318, 3.25, 23.727], [9.103, 7.04, 18.965], [1.302, 6.722, 20.146], [7.696, 9.474, 14.71], [2.626, 3.248, 23.674], [1.753, 3.213, 19.987], [5.388, 4.992, 21.909], [1.606, 1.6, 18.022], [1.4, 5.016, 18.067], [5.387, 8.493, 21.907], [10.314, 10.249, 23.722], [1.13, 1.0, 16.09], [7.872, 10.248, 23.672], [7.914, 8.497, 21.715], [5.389, 1.495, 21.904], [3.774, 9.816, 19.071], [2.623, 10.245, 23.67], [9.185, 10.16, 19.733], [7.066, 1.435, 14.324], [2.667, 1.5, 21.715], [6.157, 7.031, 14.44], [2.665, 8.499, 21.71], [6.046, 8.181, 17.973], [5.065, 10.244, 23.72], [5.063, 6.742, 23.722], [6.869, 3.345, 19.926], [5.561, 10.38, 18.282], [1.253, 10.25, 22.197], [2.772, 1.246, 19.556], [7.916, 4.996, 21.717], [10.314, 6.746, 23.723], [6.664, 3.772, 12.775], [7.871, 6.75, 23.673], [2.822, 4.846, 15.391], [6.506, 3.244, 22.197], [8.409, 1.486, 19.611], [1.256, 3.25, 22.199], [4.776, 8.922, 15.694], [6.771, 6.708, 20.1], [7.918, 1.499, 21.716], [1.486, 10.23, 20.111], [7.875, 3.248, 23.674], [2.607, 5.144, 19.64], [3.916, 8.493, 23.295], [9.166, 8.497, 23.3], [8.202, 5.018, 19.547], [6.502, 6.744, 22.198], [9.169, 4.996, 23.301], [2.622, 6.749, 23.666], [3.921, 1.494, 23.298], [1.536, 7.817, 17.733], [0.299, 3.235, 18.285], [6.504, 10.245, 22.197], [0.137, 8.499, 21.911], [6.561, 10.156, 20.039], [9.456, 1.706, 17.649], [7.649, 9.734, 17.395], [4.527, 1.739, 18.68], [9.17, 1.499, 23.302], [2.302, 8.447, 19.591], [0.139, 1.503, 21.911], [2.667, 4.994, 21.713], [1.251, 6.748, 22.194], [9.414, 4.744, 17.891], [2.1, 1.215, 14.411], [0.137, 4.998, 21.908], [4.903, 10.246, 15.354], [7.965, 0.96, 16.258], [0.84, 3.112, 16.148], [9.474, 3.209, 19.873], [4.981, 4.278, 16.273], [5.333, 6.401, 18.603], [8.484, 0.93, 12.035], [6.96, 1.456, 18.2], [5.508, 0.564, 16.266], [4.315, 2.687, 14.334], [6.927, 8.127, 15.953], [4.546, 0.129, 14.062], [6.155, 3.219, 14.611], [6.859, 0.041, 12.71], [6.833, 5.127, 18.061], [4.024, 6.43, 16.725], [0.379, 5.69, 15.616], [4.36, 4.51, 18.9], [8.971, 7.524, 16.075], [3.929, 5.163, 16.135], [6.603, 8.569, 12.386], [2.723, 8.252, 16.085], [7.19, 2.966, 16.347]]}, "structure_after_r2SCAN": {"cell_angstrom": [10.5, 10.5, 29.0], "elements": "O O O O O Si Si Si Si O Si Si O O O O O O O O Si Si O O Si Si O O O O Si O O Si Si O O Si O O Si Si Si Si O Si O O O O O O Si Si O O O Si O O O O O Si O O O O O Si O O Hf O Hf Hf Hf Hf O O O O O O O O O O O Hf O O O O O O O O O O O O O O Hf Hf Hf O O O O O Hf Hf Hf O O O O O Hf Hf Hf Hf Hf Hf O Hf O Hf Hf O O O O O Hf Hf O O Hf O O O B Zr O O O Zr O O O O Zr O Zr Zr O O O O O B O Zr O", "tags": "01101001111001001110010101100011110000111111101110000111000000000011100122111121112121122122212112121221121221212121121212212222112211112122211211111111111111111111111", "positions_angstrom": [[1.5, 6.109, 8.608], [0.773, 3.769, 13.605], [1.685, 7.82, 11.642], [9.453, 1.032, 5.281], [9.733, 7.938, 12.689], [4.208, 8.184, 6.286], [9.647, 2.476, 6.076], [1.053, 4.248, 15.103], [0.189, 7.191, 11.608], [3.622, 9.387, 10.506], [8.176, 4.332, 9.427], [3.072, 6.487, 8.474], [7.533, 4.379, 7.977], [0.156, 5.565, 11.846], [8.498, 3.562, 5.662], [2.8, 2.696, 7.6], [2.528, 1.904, 9.916], [2.196, 4.006, 11.409], [5.473, 5.94, 11.994], [9.347, 2.106, 7.639], [7.524, 4.675, 6.391], [0.698, 4.043, 12.02], [7.769, 8.031, 7.72], [4.672, 3.684, 10.688], [6.704, 9.218, 7.75], [10.447, 6.453, 8.849], [1.013, 8.251, 14.777], [3.265, 4.152, 5.516], [8.193, 6.123, 6.006], [9.105, 8.671, 5.48], [3.278, 2.878, 10.996], [3.462, 6.782, 19.498], [9.477, 0.651, 9.742], [5.908, 4.518, 11.408], [9.963, 10.041, 5.792], [0.976, 9.902, 5.273], [5.645, 8.907, 6.564], [2.952, 1.328, 8.465], [5.713, 0.447, 11.086], [3.551, 1.824, 12.186], [5.594, 7.311, 12.812], [3.23, 7.935, 11.162], [9.163, 1.804, 10.861], [3.477, 1.314, 13.682], [10.35, 2.788, 11.414], [2.338, 2.895, 6.043], [9.789, 0.012, 15.403], [3.54, 6.806, 10.015], [2.445, 9.996, 16.412], [3.351, 7.867, 7.639], [0.69, 3.065, 5.911], [9.98, 10.101, 7.414], [4.397, 5.188, 6.154], [4.912, 10.19, 9.892], [5.9, 9.136, 9.158], [7.097, 5.002, 10.417], [5.934, 4.643, 5.951], [2.359, 10.478, 5.888], [3.961, 5.355, 7.722], [3.424, 9.337, 5.466], [2.252, 0.192, 7.52], [2.692, 1.472, 5.293], [4.458, 0.77, 8.728], [8.807, 7.499, 6.613], [10.143, 7.243, 7.476], [4.354, 6.725, 5.539], [10.166, 7.443, 10.095], [9.602, 5.097, 9.204], [8.228, 2.837, 10.04], [9.003, 0.622, 8.196], [7.481, 0.161, 7.766], [4.04, 7.801, 12.576], [3.598, 4.81, 23.159], [4.748, 3.059, 23.584], [7.818, 8.592, 19.372], [5.572, 3.085, 17.934], [10.155, 6.299, 17.273], [9.6, 8.612, 14.523], [9.998, 3.068, 23.588], [8.848, 6.879, 18.879], [1.009, 6.54, 20.006], [7.564, 9.427, 14.667], [2.306, 3.066, 23.534], [1.462, 3.027, 19.832], [5.068, 4.81, 21.77], [1.278, 1.396, 17.87], [1.132, 4.852, 17.935], [5.067, 8.312, 21.767], [9.994, 10.067, 23.583], [1.04, 0.845, 15.885], [7.552, 10.066, 23.533], [7.594, 8.315, 21.576], [5.069, 1.313, 21.765], [3.465, 9.662, 19.024], [2.303, 10.063, 23.53], [8.92, 10.111, 19.753], [6.944, 1.386, 14.278], [2.347, 1.318, 21.575], [6.136, 6.896, 14.323], [2.345, 8.317, 21.571], [5.578, 8.05, 17.651], [4.745, 10.062, 23.58], [4.743, 6.56, 23.582], [6.582, 3.138, 19.79], [5.229, 10.17, 18.181], [0.933, 10.068, 22.057], [2.441, 1.06, 19.405], [7.596, 4.814, 21.578], [9.994, 6.564, 23.584], [6.396, 3.668, 12.702], [7.551, 6.568, 23.533], [2.637, 4.592, 15.254], [6.187, 3.062, 22.058], [8.112, 1.422, 19.49], [0.936, 3.068, 22.059], [4.464, 8.602, 15.27], [6.461, 6.572, 19.938], [7.598, 1.318, 21.577], [1.166, 10.049, 19.97], [7.555, 3.066, 23.535], [2.331, 4.973, 19.498], [3.596, 8.311, 23.156], [8.846, 8.315, 23.161], [7.943, 4.939, 19.4], [6.182, 6.562, 22.059], [8.849, 4.814, 23.162], [2.302, 6.567, 23.526], [3.601, 1.312, 23.159], [1.248, 7.711, 17.603], [0.013, 3.081, 18.139], [6.184, 10.063, 22.058], [-0.183, 8.317, 21.771], [6.229, 9.871, 19.905], [9.106, 1.604, 17.6], [7.565, 9.463, 17.426], [4.184, 1.548, 18.449], [8.85, 1.317, 23.162], [2.003, 8.27, 19.457], [-0.181, 1.321, 21.771], [2.347, 4.812, 21.573], [0.932, 6.566, 22.055], [9.147, 4.615, 17.734], [1.987, 1.009, 14.177], [-0.183, 4.816, 21.769], [4.739, 9.916, 15.09], [7.723, 0.775, 16.204], [0.618, 2.939, 16.008], [9.202, 3.124, 19.762], [4.831, 4.291, 16.155], [5.052, 6.257, 18.425], [8.469, 0.933, 12.037], [6.631, 1.213, 18.103], [5.474, 0.016, 16.101], [4.193, 2.389, 14.628], [6.737, 8.04, 15.85], [4.494, -0.003, 13.851], [5.972, 3.162, 14.579], [6.816, 0.023, 12.654], [6.568, 4.963, 17.967], [3.645, 6.284, 16.609], [0.208, 5.552, 15.51], [4.084, 4.355, 18.751], [8.783, 7.4, 15.95], [3.684, 5.038, 16.005], [6.531, 8.545, 12.337], [2.512, 8.101, 15.951], [6.906, 2.776, 16.333]]}, "run_times": ["melt and quench of 2 cells with the learned potential PET-MAD, 64 runs (167 atoms): 2,121 to 6,222 s each on 4 vCPUs (AMD EPYC, Intel Xeon).", "r²SCAN relaxation, 128 runs (167 atoms): 126 to 1,137 s each on 16 vCPUs (AMD EPYC, Intel Xeon).", "HSE06 single point, 4 runs (167 atoms): 639 to 1,405 s each on 16 vCPUs (AMD EPYC, Intel Xeon)."]}